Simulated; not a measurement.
{"formula": "Ti2Rh5Ir", "space_group": "Amm2", "property": "plasma frequency and Fermi velocity", "method": {"name": "r²SCAN", "program": "The DFT code and BoltzTraP2 26.3.1", "known_error": "In our tests on 28 metals, its plasma frequencies missed the measured ones by 13% in the median and were mostly too high, most of all in the magnets Fe and FeSn, at 1.7 and 2.6 times the measured."}, "notes": ["BoltzTraP2 interpolated the bands from 806 irreducible k-points. The sums over the Fermi surface are at 300 K, without spin–orbit coupling. The plasma frequency is Drude's, unscreened. All electrons are taken to have one mean free path λ, which isn't calculated. Correlations that make electrons heavier are left out.", "The remaining notes are on the crystal's structure and ground state.", "The crystal lies 27 meV per atom above another structure of this formula, one from Alexandria in space group Pbam."], "structure": {"cell": {"a": 4.346, "b": 5.455, "c": 9.48}, "sites": [["Ti", "2a", 0, 0, 0], ["Ti", "2b", 0.5, 0, 0.3348], ["Rh", "2a", 0, 0, 0.501], ["Rh", "4d", 0, 0.2494, 0.75], ["Rh", "4e", 0.5, 0.2486, 0.584], ["Ir", "2b", 0.5, 0, 0.8332]], "relaxed_in": "r²SCAN", "starting_structure": "a calculated one from the Open Quantum Materials Database"}, "values": {"plasma_frequency_eV": 4.82, "rms_fermi_velocity_1e5_m_per_s": 4.19, "resistivity_times_mean_free_path_1e-16_ohm_m2": 9.59, "lowest_plasma_frequency_eV": 4.73, "highest_plasma_frequency_eV": 4.91, "resistivity_times_mean_free_path_along_best_axis_1e-16_ohm_m2": 9.0, "resistivity_times_mean_free_path_along_worst_axis_1e-16_ohm_m2": 10.0}, "ground_state": {"method": "r²SCAN", "program": "dft", "energy_above_hull_meV_per_atom": 27, "magnetic_order": "none"}, "notes_on_the_results": {"notes": ["The plasma frequency is 4.91 eV along a, 4.81 along c and 4.73 along b, with a root mean square of 4.82. On their own k-mesh, these sums have 0.71 states per eV and atom at the Fermi level.", "The resistivity times λ is 9.00 × 10⁻¹⁶ Ω m² along a, 9.83 along c and 10.0 along b, with a harmonic mean of 9.59."]}, "run_times": {"this_property": ["r²SCAN single point with band energies (8 atoms, 441 k-points, bands at 125 k-points): 48 s on 4 vCPUs (Intel Xeon).", "r²SCAN single point with band energies, 4 runs (8 atoms, 441 k-points): from 11 s (bands at 320 k-points) to 24 s (bands at 806 k-points) on 16 vCPUs, summing to 73 s.", "BoltzTraP2, band interpolation and Boltzmann transport, 3 runs (8 atoms, 8 bands): from 5 s (125 irreducible k-points) to 11 s (806 irreducible k-points) on 4 vCPUs (Intel Xeon), summing to 23 s.", "Together these used 24 vCPU-minutes."]}}